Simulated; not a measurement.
{"formula": "Na2AuF6", "space_group": "P2_1/c", "property": "magnetic ordering temperature, exchange couplings and magnons", "method": {"name": "r²SCAN fit to collinear orders' energies, with a classical Monte Carlo", "program": "The DFT code and UppASD 6.0.2", "known_error": "On insulators in our tests, it came within a quarter of the measured ordering temperature for 8 of 17, and was mostly too high."}, "notes": ["These values belong to the calculated collinear order, which may well not be the real one, and another order would have others.", "The couplings are from the energies of collinear orders, with the relaxed crystal held. 18 runs were made, in cells of up to 36 atoms. The k-meshes have 18 to 36 points.", "The model leaves out anisotropy, which can hold a collinear order against a small gain.", "The Curie–Weiss temperature is much rougher than an ordering temperature, and can have the wrong sign where couplings compete.", "A coupling's neighbours are the number of such pairs that an atom of its first site has, on average.", "With the same couplings, quantum spins S would have mean-field and Curie–Weiss temperatures (S + 1)/S times as large as these classical ones.", "The values leave out spin–orbit coupling.", "The remaining notes are on the crystal's structure and ground state.", "r²SCAN can choose the wrong magnetic order, or give one to a crystal that really has none."], "caution": "Some of these results are doubtful; see the notes after them.", "values": {"curie_temperature_K": null, "mean_field_temperature_K": null, "curie_weiss_temperature_K": -0.82, "model_keeps_the_order": false, "magnon_bandwidth_meV": null, "mean_spins_with_what_they_induce_μB": {"Au": 1.0}, "chief_couplings": [{"pair": "Au–Au", "distance_Å": 5.25, "neighbours": 4, "J_meV": 0.02}, {"pair": "Au–Au", "distance_Å": 5.64, "neighbours": 2, "J_meV": -0.12}, {"pair": "Au–Au", "distance_Å": 5.81, "neighbours": 2, "J_meV": -0.01}, {"pair": "Au–Au", "distance_Å": 6.13, "neighbours": 4, "J_meV": 0.0}, {"pair": "Au–Au", "distance_Å": 8.1, "neighbours": 2, "J_meV": -0.01}]}, "structure": {"cell": {"a": 5.813, "b": 5.636, "c": 8.855, "beta": 117.43}, "sites": [["Na", "4e", 0.3363, 0.091, 0.7849], ["Au", "2a", 0, 0, 0], ["F", "4e", 0.0447, 0.0864, 0.2232], ["F", "4e", 0.2359, 0.7329, 0.094], ["F", "4e", 0.3551, 0.1883, 0.0593]], "relaxed_in": "r²SCAN", "starting_structure": "a calculated one from the Alexandria database"}, "ground_state": {"method": "r²SCAN", "program": "dft", "energy_above_hull_meV_per_atom": 52, "magnetic_order": "ferromagnetic", "kind_of_order_is_decided_in_this_method": false}, "notes_on_the_results": {"notes": ["They are fitted to E = −Σ J e·e over pairs of unit vectors, so a positive J favours parallel spins. There are 7 couplings, out to 8.9 Å, which take in those of longer bonds. Of the couplings, 2 are too small to tell from none, and taken as none. The fit has no separate term for one bond within that reach, at 8.10 Å, so its coupling is either missing or taken in by others. The fit misses the energies by 0.00 meV per spin, where those energies span 0.31 meV per spin. One of the orders lies 0.23 meV per spin below the calculated order.", "All of one atom's couplings add up to: Au −0.21 meV.", "Cooled in UppASD, the model ends in a spiral or canted state, 0.23 meV per spin below this order. In that state the Au–Au pairs at 5.25 Å that are parallel in this order have a mean cosine of +0.09, and the Au–Au pairs at 5.64 Å that are parallel in this order have a mean cosine of −0.98.", "In a classical Monte Carlo (UppASD) the cooled state orders at 0.13 K, against 0.96 K in mean field. Since that state isn't the collinear order that was calculated, neither of its temperatures is given as a value. In two directions or three the order has next to no stiffness against a slow twist, since its couplings are weak there, or cancel. The Monte Carlo's figure then rests on what little holds the order together, and on the shape of the sample that was simulated, so it isn't given as a value. Whether and where the real crystal orders would also depend on quantum fluctuations and on the anisotropy, which is left out.", "The remaining notes are on the crystal's structure and ground state.", "The magnetic order is undecided, since the lowest states are too close to rank with confidence.", "The gap depends on the order: in r²SCAN and on the same k-points, another state, with opposed spins and no net moment, has a gap that is 0.09 eV wider.", "Without a U, the gap in r²SCAN of a compound with moments on an open d shell can be several times too narrow."]}, "run_times": {"this_property": ["r²SCAN single point, 17 runs (spin-polarised): from 7 s (18 atoms, 36 k-points) to 24 s (36 atoms, 24 k-points) on 16 vCPUs (Intel Xeon), summing to 4.3 min.", "r²SCAN single point (18 atoms, 36 k-points, spin-polarised): 23 s on 4 vCPUs (Intel Xeon).", "UppASD, classical Heisenberg Monte Carlo temperature scan with the model's ground state (2 spins and 14 couplings per cell, supercells of some thousands of spins): 44 s on 16 vCPUs (AMD EPYC).", "Together these used 82 vCPU-minutes."]}}